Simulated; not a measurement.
{"formula": "Hf4GaN2", "space_group": "Cmcm", "property": "relaxed structure and formation energy", "method": {"name": "r²SCAN", "program": "dft", "known_error": "On compounds other than oxides and halides in our tests, it missed measured formation enthalpies by 0.06 eV per atom and volumes by 1.6% on average. Its competing phases and elements may have used one too. Put on one zero, their energies agreed within 0.13 meV per atom in nine of ten, but about one magnetic run in fifty ended in another state."}, "notes": ["A learned potential took the relaxation's first steps, and DFT finished it. No distortion of lower symmetry was looked for, except any that an order of spins or orbitals brings, so the crystal may be unstable against one.", "The values with spin–orbit coupling rest on a further run, with no atom moved. All the others leave it out.", "The hull is built from a list of measured and predicted phases of these elements, in the same method. Most of those were relaxed by a learned potential and then loosely by DFT, which in a few left the potential's cell as it was.", "In our tests the cohesive energies of 22 transition metals missed by 0.4 eV per atom on average, and a compound carries its elements' errors in proportion.", "The states at the Fermi level are averaged over about 0.1 eV.", "A label such as Hf1 counts that element's sites, in the structure's order.", "The formation energy is relative to hcp Hf, α-Ga and N₂ molecules.", "Our list of phases has no other structure of this formula, so none was compared."], "values": {"formation_energy_eV_per_atom": -1.304, "energy_above_hull_meV_per_atom": 51, "cohesive_energy_eV_per_atom": 6.71, "band_gap_eV": 0.0, "states_at_fermi_level_per_eV_per_atom": 0.31, "unenhanced_sommerfeld_coefficient_mJ_per_K2_per_mol_of_atoms": 0.74, "density_g_per_cm3": 12.89, "volume_Å3_per_atom": 14.94, "magnetic_order": "none", "formation_energy_with_spin_orbit_eV_per_atom": -1.304, "band_gap_with_spin_orbit_eV": 0.0, "states_at_fermi_level_with_spin_orbit_per_eV_per_atom": 0.31, "dimensions_of_bonding": 3, "is_polar": false, "nearest_neighbours_Å": {"Hf–N": 2.22, "Hf–Ga": 2.66}, "neighbours": {"Hf1": "4 N at 2.33 Å, 2 Ga at 3.08 Å and 12 Hf at 3.14 to 3.41 Å", "Hf2": "2 N at 2.22 Å (149° apart), 2 Ga at 2.66 Å and 10 Hf (4 at 3.09, 2 at 3.33 and 4 at 3.41 Å)", "Hf3": "3 N (1 at 2.23 and 2 at 2.25 Å), 2 Ga at 2.73 Å and 10 Hf at 2.96 to 3.34 Å", "Ga": "8 Hf (2 at 2.66, 4 at 2.73 and 2 at 3.08 Å)", "N": "6 Hf at 2.22 to 2.33 Å [NHf₆ octahedron, angles 82 to 97°]"}, "shortest_distances_of_other_pairs_Å": {"Ga–Ga": 3.33}, "lowest_mixture_of_other_formulas": [{"formula": "Hf3GaN", "space_group": "Cmcm", "share_of_atoms": 0.714, "formation_energy_eV_per_atom": -1.13, "structure_is_by_analogy": true}, {"formula": "HfN", "space_group": "P6_3/mmc", "share_of_atoms": 0.286, "formation_energy_eV_per_atom": -1.918, "structure_is_from": "OQMD"}], "energy_above_that_mixture_meV_per_atom": 51}, "structure": {"cell": {"a": 3.334, "b": 11.041, "c": 11.367}, "sites": [["Hf", "4a", 0, 0, 0], ["Hf", "4c", 0, 0.4208, 0.25], ["Hf", "8f", 0, 0.2626, 0.6069], ["Ga", "4c", 0, 0.108, 0.25], ["N", "8f", 0, 0.3668, 0.0617]], "relaxed_in": "r²SCAN", "before_relaxation": {"source": "a calculated one from the Alexandria database", "space_group": "Cmcm", "cell": {"a": 3.353, "b": 11.065, "c": 11.434}, "sites": [["Hf", "4a", 0, 0, 0], ["Hf", "4c", 0, 0.42, 0.25], ["Hf", "8f", 0, 0.2613, 0.6064], ["Ga", "4c", 0, 0.1086, 0.25], ["N", "8f", 0, 0.3663, 0.0616]]}}, "notes_on_the_results": {"notes": ["Through its 4 N, Hf1 shares edges with 4 Hf, and corners with 12 Hf (Hf–N–Hf 94 to 176°). Through its 2 N, Hf2 shares corners with 10 Hf (Hf–N–Hf 87 to 165°). Through its 3 N, Hf3 shares edges with 3 Hf, and corners with 9 Hf (Hf–N–Hf 87 to 176°). That count leaves out Ga.", "The HfN in the mixture lies 39 meV per atom below a measured form, which is in space group Fm-3m (COD 1539063).", "No lower state came from starting with parallel spins."]}, "run_times": {"relaxation_and_ground_state": ["The learned potential PET-MAD, first guess at the structure, which DFT may not use (14 atoms): 10 s on 4 vCPUs (Intel Xeon).", "r²SCAN single point, 5 runs (14 atoms): from 17 s (48 k-points, spin-polarised) to 47 s (225 k-points, spin-polarised, light settings) on 4 vCPUs, summing to 2.4 min.", "r²SCAN relaxation, 2 runs (14 atoms): 41 s (192 k-points, 5 steps) and 62 s (450 k-points, 4 steps) on 4 vCPUs (Intel Xeon 6975P-C).", "r²SCAN single point with band energies (14 atoms, 240 k-points, bands at 206 k-points): 96 s on 4 vCPUs (Intel Xeon).", "r²SCAN single point with density of states (14 atoms, 96 k-points, 768-point k-mesh for the density of states): 56 s on 4 vCPUs (Intel Xeon Platinum 8259CL).", "r²SCAN+SOC single point with density of states (14 atoms, 96 k-points, 768-point k-mesh for the density of states): 64 s on 16 vCPUs (AMD EPYC).", "Together these used 44 vCPU-minutes."]}}